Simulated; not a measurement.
{"formula": "CaAuZn2Si", "space_group": "I4mm", "property": "Mössbauer parameters", "of": {"nucleus": "197Au"}, "method": {"name": "r²SCAN", "program": "dft", "known_error": "Those of linear gold(I) were 11 to 38% too small, and those of square-planar gold(III) up to 1.9 mm/s off, most of all where the measured one is near zero."}, "notes": ["Spin–orbit coupling is left out, which can move the gradients at and beside Au. In our tests it moved some heavy elements' by next to nothing, and Bi's in Bi₂Se₃ by over half.", "The line was fitted to shifts from −1.47 to +2.45 mm/s, so one outside that range may be further off."], "values": {"sites": {"Au": {"isomer_shift_mm_per_s": null, "quadrupole_splitting_mm_per_s": -2.19, "Vzz_1e21_V_per_m2": -20.7, "asymmetry": 0, "Vzz_axis": "along c (towards a neighbouring Si)"}}}, "structure": {"cell": {"a": 4.122, "c": 10.979}, "sites": [["Ca", "2a", 0, 0, 0], ["Au", "2a", 0, 0, 0.3888], ["Zn", "4b", 0, 0.5, 0.2375], ["Si", "2a", 0, 0, 0.6112]], "relaxed_in": "r²SCAN", "starting_structure": "a guess, made by putting other elements into a known structure and scaling its cell"}, "ground_state": {"method": "r²SCAN", "program": "dft", "energy_above_hull_meV_per_atom": 0, "magnetic_order": "none"}, "notes_on_the_results": {"notes": ["The parameters are for atoms at rest. Velocities are for the γ ray of 77.3 keV. The splitting has the sign of eQVzz, for the ground level's tabulated quadrupole moment Q of +547 mb (Stone, IAEA, INDC(NDS)-0833, 2021).", "At Au the isomer shift comes out as +4.84 mm/s.", "By Löwdin's projections in the DFT code, Au's d orbitals hold 9.69 electrons, and dxy + dx²−y² − (dxz + dyz)/2 − dz² is +0.05, with z along the axis of Vzz. These counts move charge from anions to cations, so they compare only between sites with like neighbours, and to about 0.03 electron. A positive imbalance makes Vzz more positive, but uneven p orbitals, which aren't counted, often outweigh it.", "The isomer shift is against a source in Pt, from the density at the nucleus by a straight line that is fitted to the measured shifts of 12 sites. It misses those by nearly a fifth of their range, so the shift isn't given as a value."]}, "run_times": {"this_property": ["r²SCAN single point with electric field gradients (5 atoms, 4,000 k-points): 35 s on 4 vCPUs (Intel Xeon).", "r²SCAN single point with electric field gradients on a coarser k-mesh as a check (5 atoms, 2,048 k-points): 53 s on 4 vCPUs (Intel Xeon).", "r²SCAN single point (5 atoms, 972 k-points): 18 s on 4 vCPUs (AMD EPYC).", "Together these used 7.1 vCPU-minutes."]}}